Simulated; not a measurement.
{"series": "Exchange of OtBu in Bi(OtBu)3 with a co-reactant, in the gas", "what_changes": "the co-reactant", "about": "These values are gathered from the members' own records, and the series may have further members that aren't given here. A pair of members is compared in the methods that have both. The methods disagree on it if two put it in opposite orders, each by more than any stated margin, and it's otherwise too close to tell if one is within that margin. Signs are counted likewise. A percentage is null where the mean size is within the margin. Agreement between methods doesn't show that they're right.", "quantities": [{"quantity": "the reaction's enthalpy at 298 K, in kJ/mol", "methods_and_checks": ["Single points, in Gaussian bases, on PBE0-D3(BJ) structures, with shared vibrational and spin–orbit terms. CCSD(T) is in a triple-zeta basis, with MP2's correction to quadruple zeta. A member may never have been made. The check that follows covers only the members that are marked as within it. On 30 measured exchange enthalpies (nearly all the mean, per ligand, of replacing all of a centre's halides, methyls or hydrides with HF or water), ωB97M-V is off by a mean of 5 kJ/mol (11%), and passes the marks that were set beforehand."], "members": [{"member": "HF, which leaves F on the centre and gives H–OtBu", "ωB97M-V": -43.1, "PBE0-D3(BJ)": -41.0, "r²SCAN-D4": -46.7, "ωB97M(2)": -39.1}, {"member": "NH3, which leaves NH2 on the centre and gives H–OtBu", "ωB97M-V": 36.3, "PBE0-D3(BJ)": 32.4, "r²SCAN-D4": 37.0, "ωB97M(2)": 39.3}, {"member": "H2O, which leaves OH on the centre and gives H–OtBu", "ωB97M-V": 1.9, "PBE0-D3(BJ)": 1.4, "r²SCAN-D4": 0.3, "ωB97M(2)": 4.4}], "agreement": {"margin": 4.0, "all methods": {"on_each_member's_sign": {"agree": 2, "disagree": 0, "too_close_to_tell": 1}, "on_each_pair's_order": {"agree": 3, "disagree": 0}}, "PBE0-D3(BJ) against ωB97M-V": {"on_each_member's_sign": {"agree": 2, "disagree": 0, "too_close_to_tell": 1}, "on_each_pair's_order": {"agree": 3, "disagree": 0}, "mean_difference": -0.767, "mean_absolute_difference_as_percent_of_the_mean_size": 8.0, "mean_absolute_difference_in_changes_between_members_as_percent_of_their_mean_size": 7.6}, "r²SCAN-D4 against ωB97M-V": {"on_each_member's_sign": {"agree": 2, "disagree": 0, "too_close_to_tell": 1}, "on_each_pair's_order": {"agree": 3, "disagree": 0}, "mean_difference": -1.5, "mean_absolute_difference_as_percent_of_the_mean_size": 7.3, "mean_absolute_difference_in_changes_between_members_as_percent_of_their_mean_size": 5.4}, "ωB97M(2) against ωB97M-V": {"on_each_member's_sign": {"agree": 2, "disagree": 0, "too_close_to_tell": 1}, "on_each_pair's_order": {"agree": 3, "disagree": 0}, "mean_difference": 3.17, "mean_absolute_difference_as_percent_of_the_mean_size": 11.7, "mean_absolute_difference_in_changes_between_members_as_percent_of_their_mean_size": 1.9}}}, {"quantity": "the saddle point's enthalpy over the separate reactants at 298 K, in kJ/mol", "methods_and_checks": ["Single points, in Gaussian bases, on PBE0-D3(BJ) structures, with shared vibrational and spin–orbit terms. CCSD(T) is in a triple-zeta basis, with MP2's correction to quadruple zeta. A member may never have been made. The check that follows covers only the members that are marked as within it. A check on 9 measured activation energies (of β-hydride elimination from alkyls of B, Al and Ga, and of the decay of SiH4, Si2H6 and GeH4) missed its marks, as only 5 gave a saddle in PBE0. With ωB97M-V added for such saddles, 9 of the same cases give one, and ωB97M-V is off by a mean of 10 kJ/mol (6.3%), and most on Si2H6, whose saddle lies under its products. Its changes between like molecules are 83% off, and too few are clear for a verdict. Any complex of the two reactants isn't calculated here. Where a Lewis acid meets a base such as NH3 or H2O, the barrier from their complex can be higher by 100 kJ/mol or more."], "members": [{"member": "HF, which leaves F on the centre and gives H–OtBu", "note": "The saddle lies below the separate reactants, which first bind to each other.", "ωB97M-V": -40.9, "PBE0-D3(BJ)": -43.8, "r²SCAN-D4": -53.2, "ωB97M(2)": -36.1}, {"member": "NH3, which leaves NH2 on the centre and gives H–OtBu", "ωB97M-V": 63.6, "PBE0-D3(BJ)": 53.5, "r²SCAN-D4": 51.0, "ωB97M(2)": 67.8}, {"member": "H2O, which leaves OH on the centre and gives H–OtBu", "ωB97M-V": 19.3, "PBE0-D3(BJ)": 13.8, "r²SCAN-D4": 6.2, "ωB97M(2)": 23.7}], "agreement": {"margin": 4.0, "all methods": {"on_each_member's_sign": {"agree": 3, "disagree": 0}, "on_each_pair's_order": {"agree": 3, "disagree": 0}}, "PBE0-D3(BJ) against ωB97M-V": {"on_each_member's_sign": {"agree": 3, "disagree": 0}, "on_each_pair's_order": {"agree": 3, "disagree": 0}, "mean_difference": -6.17, "mean_absolute_difference_as_percent_of_the_mean_size": 14.9, "mean_absolute_difference_in_changes_between_members_as_percent_of_their_mean_size": 6.9}, "r²SCAN-D4 against ωB97M-V": {"on_each_member's_sign": {"agree": 3, "disagree": 0}, "on_each_pair's_order": {"agree": 3, "disagree": 0}, "mean_difference": -12.7, "mean_absolute_difference_as_percent_of_the_mean_size": 30.7, "mean_absolute_difference_in_changes_between_members_as_percent_of_their_mean_size": 0.8}, "ωB97M(2) against ωB97M-V": {"on_each_member's_sign": {"agree": 3, "disagree": 0}, "on_each_pair's_order": {"agree": 3, "disagree": 0}, "mean_difference": 4.47, "mean_absolute_difference_as_percent_of_the_mean_size": 10.8, "mean_absolute_difference_in_changes_between_members_as_percent_of_their_mean_size": 0.6}}}]}